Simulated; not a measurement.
{"material": "amorphous SiO₂/largely crystalline HfO₂ with an oxide layer of 50% Rb and 50% Tb", "family": "dipole layers between amorphous silica and largely crystalline hafnia", "design": {"dopant": "Rb", "codopant": "Tb", "share": 50}, "added_cations_1e14_per_cm2": {"Rb": 3.63, "Tb": 3.63}, "method": "Learned potentials made this structure. NEP89 quenched the two films, and PET-MAD relaxed them, and then, with every mass set to 25 u, melted the middle of the stack at 5000 K, held it at 3200 K for 4.5 ps, cooled it to 1400 K in 9 ps and then to 100 K, and relaxed it. r²SCAN in our DFT code at 500 eV (PAW, Γ point, dipole correction) then relaxed it for up to 12 steps, towards 0.12 eV/Å. Atoms tagged 0 stayed where the potentials put them, and those tagged 2 moved as one body. The undoped stacks' and crystalline oxides' values were calculated beforehand in our DFT code, with the same PAW files. A threshold shift is the vacuum step of a blank, which is the same stack with a layer of HfO₂, less this stack's. The learned potential is poor for open 4f shells, so it melted Y in place of Tb, and only the DFT relaxation tells the two apart. There Tb is trivalent, with its 4f electrons held in the core, so their levels are left out of the gap.", "check_against_measurements": "This method missed its check: for six elements, differences between mean shifts were 0.32 V off, where 0.25 was allowed and predicting no change gives 0.44. That supports a large change's direction, and not its size. The other quantities are unchecked. No measured shift was compared for Rb. No measured shift was compared for Tb.", "limits": "There is no silicon channel, gate metal or fixed charge, and the layer was put at the interface by hand. The potentials have no explicit long-range electrostatics. PET-MAD's energies favour large dipoles more than r²SCAN's do, so it probably exaggerates differences between layers. The slab's free faces can set its gap. The melt's height is fixed by an assumed volume for each oxide, which the added thickness mostly repeats.", "note": "This is one small glass. Its step scatters from glass to glass by 0.6 to 1.2 V, depending on the layer, so only the mean of many is a prediction. A state's shares are as our DFT code divides it among the atoms, and another division would give other shares.", "caution": "Some of these results are doubtful; see the notes after them.", "zero_of_the_shifts": "The blank only adds HfO₂ to HfO₂, which should shift nothing, yet its vacuum step lies 0.26 ± 0.05 V from that of the stack with no layer, for an unknown cause. So the zero of these shifts is unsure by about that much, and those from the blank were mostly more negative than the measured ones.", "threshold_shift_of_all_cells_V": {"mean": -1.155, "standard_error": 0.095, "cells": 125, "mean_from_the_stack_with_no_layer": -0.887}, "r2SCAN": {"vacuum_step_hafnia_less_silica_eV": -0.952, "slab_gap_eV": 4.373, "highest_filled_state_shares": {"O": 0.95, "Si": 0.01, "Hf": 0.03, "Tb": 0.01, "Rb": 0.0}, "lowest_empty_state_shares": {"O": 0.4, "Si": 0.0, "Hf": 0.6, "Tb": 0.0, "Rb": 0.0}, "threshold_shift_V": -0.325, "largest_force_left_eV_per_angstrom": 0.387, "dopants": {"Rb": {"effective_coordination_number": 6.91, "oxygen_bond_angstrom": 2.964, "share_of_its_oxygens_on_Si": 0.77, "share_of_its_oxygens_on_Hf": 0.46}, "Tb": {"effective_coordination_number": 5.47, "oxygen_bond_angstrom": 2.265, "share_of_its_oxygens_on_Si": 0.3, "share_of_its_oxygens_on_Hf": 0.83}}, "Si_O_Si_bridges": 41, "oxygens_on_one_Si": 14, "O_O_bonds": 0}, "structure_from_the_learned_potentials": {"cell_angstrom": [10.5, 10.5, 29.0], "elements": "O O O O O O Si O Si Si Si O O O O O Si Si Si O O O O O O Si Si Si O O O Si O O O O Si O O O O Si O O O O Si Si O O Si Si O O Si O O O O O Si Si Si Si O O O Si O O O Si O O Hf O O Hf Hf Hf O O O Hf O O O O Hf O O O Hf O O Hf O O O O Hf O Hf O O Hf O O O O O O Hf Hf Hf O Hf Hf O O O Hf Hf O Hf O O O Hf O Hf O O O O O O O O Hf Hf O O Hf O O Tb Rb Rb O Rb O Tb Tb O Tb O Rb O O", "tags": "0100011001001011101011011001110111101000011011110111000011000001101010102222111211211221221221212221112212222111221111111222111212112121212222111111111111111111", "positions_angstrom": [[2.609, 7.785, 8.138], [2.867, 6.994, 15.683], [5.663, 5.964, 8.355], [4.306, 8.141, 6.19], [8.296, 1.01, 6.026], [7.074, 6.806, 13.502], [9.359, 5.483, 15.443], [8.242, 5.737, 7.35], [5.286, 4.387, 8.289], [8.588, 7.124, 13.048], [10.488, 8.053, 6.304], [6.395, 3.799, 7.28], [3.293, 3.278, 11.402], [2.153, 3.563, 5.57], [7.387, 4.497, 11.318], [1.321, 9.915, 9.196], [2.55, 4.687, 11.076], [8.825, 5.439, 5.864], [1.292, 8.291, 8.967], [3.838, 4.085, 7.627], [4.532, 1.295, 9.899], [5.238, 3.814, 9.771], [0.274, 1.742, 5.86], [9.637, 3.959, 14.995], [1.994, 9.454, 15.106], [6.728, 1.001, 6.357], [0.624, 3.317, 6.104], [2.392, 0.047, 16.322], [7.793, 6.554, 9.66], [9.823, 0.149, 10.725], [6.477, 1.127, 7.985], [5.654, 0.308, 9.149], [1.479, 5.341, 12.181], [6.55, 10.224, 10.329], [5.756, 2.582, 11.963], [6.797, 8.0, 7.374], [0.428, 3.661, 9.247], [1.538, 8.068, 5.786], [9.853, 0.628, 8.054], [2.889, 5.972, 6.115], [6.051, 10.086, 5.933], [1.992, 6.879, 11.728], [0.644, 2.117, 9.742], [4.785, 4.361, 5.21], [1.854, 9.926, 17.763], [1.717, 4.492, 9.734], [4.681, 2.657, 10.747], [0.153, 0.563, 9.444], [9.567, 6.902, 5.566], [9.583, 4.416, 9.825], [2.896, 8.161, 14.563], [8.525, 5.405, 10.604], [9.976, 4.324, 5.534], [4.895, 9.647, 8.254], [7.15, 6.618, 8.167], [6.222, 2.207, 5.373], [3.318, 6.152, 10.984], [1.243, 7.655, 10.5], [7.487, 4.775, 5.101], [0.604, 3.731, 7.658], [3.409, 4.463, 6.093], [5.507, 8.925, 6.936], [6.265, 3.812, 5.659], [6.349, 4.045, 12.498], [2.251, 7.777, 13.047], [0.049, 7.833, 7.956], [7.07, 3.892, 13.947], [2.859, 7.511, 6.554], [9.555, 6.56, 14.223], [9.984, 9.557, 5.955], [9.182, 6.313, 11.746], [9.77, 0.587, 6.447], [8.994, 3.592, 21.885], [2.001, 8.843, 21.892], [7.244, 10.257, 22.37], [3.744, 1.197, 23.899], [0.326, 4.877, 20.226], [5.428, 9.158, 16.105], [2.168, 3.741, 19.674], [5.496, 2.344, 23.473], [1.502, 7.297, 19.215], [7.048, 9.967, 15.688], [3.75, 8.888, 23.85], [9.214, 3.411, 19.781], [0.013, 6.042, 16.414], [1.997, 6.121, 22.082], [7.247, 6.448, 23.895], [3.744, 9.955, 20.272], [7.246, 5.007, 22.369], [1.997, 3.593, 21.888], [3.618, 2.67, 18.872], [5.499, 3.59, 21.886], [3.745, 10.256, 22.374], [9.29, 7.208, 18.727], [8.996, 8.841, 21.889], [6.041, 5.603, 14.832], [0.247, 6.447, 23.897], [5.494, 0.87, 22.085], [7.246, 1.198, 23.895], [5.866, 9.938, 17.977], [8.735, 8.854, 19.728], [8.837, 9.874, 18.058], [8.995, 2.344, 23.47], [3.747, 3.639, 23.844], [2.224, 4.99, 18.006], [1.998, 7.592, 23.475], [1.996, 0.871, 22.084], [0.245, 1.199, 23.897], [3.748, 6.446, 23.895], [9.107, 1.369, 16.394], [6.965, 7.621, 19.596], [3.776, 4.795, 20.359], [0.246, 10.258, 22.373], [3.746, 5.007, 22.369], [2.032, 9.056, 19.638], [7.181, 10.088, 20.298], [5.397, 3.637, 19.738], [3.896, 6.187, 17.349], [7.292, 4.495, 20.154], [9.184, 4.572, 18.209], [0.599, 2.474, 19.4], [5.497, 7.593, 23.471], [1.996, 2.344, 23.473], [0.245, 8.889, 23.848], [5.476, 8.967, 19.679], [4.14, 7.811, 18.533], [8.605, 1.773, 18.968], [8.996, 0.868, 22.082], [0.299, 5.959, 18.39], [5.494, 8.841, 21.886], [8.302, 2.439, 14.927], [6.07, 2.202, 18.518], [5.497, 6.119, 22.08], [4.537, 4.604, 15.845], [7.244, 8.89, 23.845], [7.807, 5.586, 15.996], [7.246, 3.641, 23.847], [1.576, 1.413, 16.18], [0.243, 3.64, 23.844], [0.246, 5.008, 22.37], [8.997, 7.593, 23.474], [8.997, 6.12, 22.083], [0.222, 9.886, 20.111], [7.386, 0.852, 17.56], [5.189, 5.077, 12.938], [5.618, 7.076, 16.315], [7.42, 5.938, 18.291], [1.01, 0.771, 12.991], [1.862, 4.352, 14.888], [8.666, 1.395, 13.349], [9.603, 8.969, 15.605], [4.397, 8.689, 14.335], [4.631, 2.534, 16.855], [0.036, 0.925, 18.013], [5.364, 5.018, 18.271], [8.084, 10.489, 11.874], [3.998, 0.3, 16.246], [5.486, 7.673, 11.396], [6.605, 2.112, 16.025], [8.733, 8.699, 12.81]]}, "structure_after_r2SCAN": {"cell_angstrom": [10.5, 10.5, 29.0], "elements": "O O O O O O Si O Si Si Si O O O O O Si Si Si O O O O O O Si Si Si O O O Si O O O O Si O O O O Si O O O O Si Si O O Si Si O O Si O O O O O Si Si Si Si O O O Si O O O Si O O Hf O O Hf Hf Hf O O O Hf O O O O Hf O O O Hf O O Hf O O O O Hf O Hf O O Hf O O O O O O Hf Hf Hf O Hf Hf O O O Hf Hf O Hf O O O Hf O Hf O O O O O O O O Hf Hf O O Hf O O Tb Rb Rb O Rb O Tb Tb O Tb O Rb O O", "tags": "0100011001001011101011011001110111101000011011110111000011000001101010102222111211211221221221212221112212222111221111111222111212112121212222111111111111111111", "positions_angstrom": [[2.609, 7.785, 8.138], [3.552, 7.104, 15.508], [5.663, 5.964, 8.355], [4.306, 8.141, 6.19], [8.296, 1.01, 6.026], [7.589, 6.878, 13.236], [10.061, 5.552, 15.059], [8.242, 5.737, 7.35], [5.286, 4.387, 8.289], [9.101, 7.16, 12.74], [10.488, 8.053, 6.304], [6.395, 3.799, 7.28], [3.422, 3.24, 11.449], [2.153, 3.563, 5.57], [7.537, 4.446, 11.172], [1.287, 9.884, 9.251], [2.668, 4.626, 11.046], [8.825, 5.439, 5.864], [1.299, 8.274, 8.976], [3.838, 4.085, 7.627], [4.614, 1.259, 9.956], [5.289, 3.788, 9.76], [0.274, 1.742, 5.86], [10.302, 4.041, 14.574], [2.67, 9.551, 14.825], [6.728, 1.001, 6.357], [0.624, 3.317, 6.104], [3.206, 0.152, 15.957], [7.842, 6.544, 9.631], [9.668, 0.164, 10.649], [6.477, 1.127, 7.985], [5.723, 0.264, 9.176], [1.713, 5.354, 12.194], [6.625, 10.168, 10.34], [5.909, 2.588, 11.969], [6.797, 8.0, 7.374], [0.488, 3.564, 9.235], [1.538, 8.068, 5.786], [9.853, 0.628, 8.054], [2.889, 5.972, 6.115], [6.051, 10.086, 5.933], [2.244, 6.842, 11.649], [0.72, 2.034, 9.728], [4.785, 4.361, 5.21], [2.794, 10.06, 17.437], [1.763, 4.381, 9.771], [4.806, 2.631, 10.769], [0.095, 0.525, 9.454], [9.567, 6.902, 5.566], [9.615, 4.309, 9.673], [3.487, 8.19, 14.319], [8.655, 5.354, 10.458], [9.976, 4.324, 5.534], [4.895, 9.647, 8.254], [7.15, 6.618, 8.167], [6.222, 2.207, 5.373], [3.487, 6.051, 10.831], [1.401, 7.621, 10.495], [7.487, 4.775, 5.101], [0.604, 3.731, 7.658], [3.409, 4.463, 6.093], [5.507, 8.925, 6.936], [6.265, 3.812, 5.659], [6.621, 4.017, 12.43], [2.696, 7.771, 12.898], [0.049, 7.833, 7.956], [7.521, 3.865, 13.778], [2.859, 7.511, 6.554], [10.138, 6.659, 13.879], [9.984, 9.557, 5.955], [9.518, 6.201, 11.49], [9.77, 0.587, 6.447], [9.926, 3.78, 21.483], [2.933, 9.031, 21.49], [8.176, 10.445, 21.968], [4.676, 1.385, 23.497], [1.242, 5.07, 19.816], [6.23, 9.279, 15.488], [3.046, 3.843, 19.324], [6.428, 2.532, 23.071], [2.613, 7.373, 18.44], [7.62, 9.897, 14.417], [4.681, 9.076, 23.448], [10.135, 3.599, 19.419], [0.768, 6.104, 15.974], [2.929, 6.309, 21.68], [8.179, 6.636, 23.492], [4.686, 10.176, 19.86], [8.177, 5.194, 21.967], [2.928, 3.781, 21.486], [4.546, 2.793, 18.601], [6.431, 3.778, 21.484], [4.677, 10.444, 21.972], [10.263, 7.355, 18.394], [9.927, 9.029, 21.486], [6.668, 5.711, 14.66], [1.179, 6.635, 23.495], [6.426, 1.057, 21.683], [8.178, 1.386, 23.493], [6.877, 9.978, 17.383], [9.689, 9.006, 19.349], [9.73, 9.997, 17.662], [9.927, 2.532, 23.068], [4.679, 3.827, 23.442], [3.021, 4.959, 17.599], [2.93, 7.78, 23.072], [2.928, 1.059, 21.682], [1.177, 1.387, 23.495], [4.68, 6.634, 23.493], [9.874, 1.52, 16.114], [7.907, 7.844, 19.259], [4.623, 5.015, 19.952], [1.178, 10.446, 21.971], [4.678, 5.194, 21.967], [3.061, 9.1, 19.222], [8.114, 10.338, 19.834], [6.282, 3.889, 19.374], [4.595, 6.372, 17.196], [8.22, 4.693, 19.781], [10.061, 4.693, 17.812], [1.488, 2.598, 19.106], [6.429, 7.781, 23.068], [2.928, 2.532, 23.07], [1.177, 9.077, 23.446], [6.425, 9.203, 19.248], [5.016, 8.024, 18.357], [9.547, 1.908, 18.729], [9.928, 1.056, 21.68], [1.195, 6.058, 17.915], [6.426, 9.029, 21.484], [8.973, 2.518, 14.624], [6.965, 2.422, 18.218], [6.429, 6.306, 21.678], [5.266, 4.688, 15.757], [8.175, 9.078, 23.443], [8.525, 5.655, 15.684], [8.178, 3.829, 23.445], [2.448, 1.555, 15.9], [1.175, 3.828, 23.442], [1.178, 5.196, 21.968], [9.928, 7.781, 23.072], [9.929, 6.308, 21.681], [1.189, 9.949, 19.684], [8.277, 1.055, 17.413], [5.566, 5.121, 12.937], [6.283, 7.255, 16.004], [8.319, 6.128, 17.963], [1.382, 0.503, 12.458], [2.637, 4.253, 14.679], [9.294, 1.457, 13.093], [10.291, 9.089, 15.175], [4.972, 8.663, 13.935], [5.404, 2.56, 16.549], [0.938, 1.033, 17.7], [6.241, 5.336, 18.009], [8.126, 10.389, 12.11], [4.808, 0.35, 15.793], [5.67, 7.606, 11.287], [7.352, 1.984, 15.764], [9.397, 8.683, 12.446]]}, "notes_on_the_results": {"known_limit": "Where our DFT code holds a lanthanide's 4f shell in the core, it uses pslibrary's PAW files with an added f projector. That projector was set by agreement with VASP, so a repeat in VASP isn't wholly independent. "}, "run_times": ["melt and quench of 2 cells with the learned potential PET-MAD, 64 runs (160 atoms): 2,003 to 4,885 s each on 4 vCPUs (AMD EPYC, Intel Xeon).", "r²SCAN relaxation in our DFT code, 125 runs (160 atoms): 117 to 984 s each on 16 vCPUs (AMD EPYC, Intel Xeon).", "HSE06 single point in our DFT code, 4 runs (160 atoms): 508 to 634 s each on 16 vCPUs (AMD EPYC)."]}